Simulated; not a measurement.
{"formula": "Ca8Rh2Ag", "space_group": "Cm", "property": "electric field gradients and quadrupole couplings", "method": {"name": "r²SCAN", "program": "dft", "known_error": "In our tests on 74 crystals, 83 quadrupole couplings of various elements lay typically 10% from the measured ones, and within 25% four times in five, though small ones can be far off."}, "notes": ["The gradients are for atoms at rest. Vzz is the tensor's principal value of largest size. A coupling is the size of eQVzz/h, for the isotope's tabulated quadrupole moment Q (Stone, IAEA, INDC(NDS)-0833, 2021). A site's number counts its element's sites in the structure's order."], "caution": "Some of these results are doubtful; see the notes after them.", "structure": {"cell": {"a": 8.87, "b": 13.077, "c": 5.964, "beta": 105.22}, "sites": [["Ca", "2a", 0, 0, 0], ["Ca", "2a", 0.2461, 0, 0.588], ["Ca", "4b", 0.1192, 0.2659, 0.788], ["Ca", "4b", 0.3217, 0.3642, 0.3748], ["Ca", "4b", 0.4197, 0.1364, 0.1971], ["Rh", "4b", 0.1223, 0.1857, 0.2923], ["Ag", "2a", 0.6202, 0, 0.9174]], "relaxed_in": "r²SCAN", "starting_structure": "a calculated one from the Alexandria database"}, "values": {"sites": {"Ca1": {"Vzz_1e21_V_per_m2": 1.87, "asymmetry": 0.79, "Vzz_axis": "at 73° to its shortest bond (to Rh)", "isotope": "43Ca", "quadrupole_coupling_size_MHz": 1.84, "highest_NQR_line_MHz": 0.368}, "Ca2": {"Vzz_1e21_V_per_m2": 2.49, "asymmetry": 0.42, "Vzz_axis": "at 80° to its shortest bond (to Rh)", "isotope": "43Ca", "quadrupole_coupling_size_MHz": 2.46, "highest_NQR_line_MHz": 0.518}, "Ca3": {"Vzz_1e21_V_per_m2": -3.14, "asymmetry": 0.6, "Vzz_axis": "at 12° to its shortest bond (to Rh)", "isotope": "43Ca", "quadrupole_coupling_size_MHz": 3.1, "highest_NQR_line_MHz": 0.639}, "Ca4": {"Vzz_1e21_V_per_m2": -1.77, "asymmetry": 0.49, "Vzz_axis": "at 29° to its shortest bond (to Rh)", "isotope": "43Ca", "quadrupole_coupling_size_MHz": 1.74, "highest_NQR_line_MHz": 0.364}, "Ca5": {"Vzz_1e21_V_per_m2": 2.85, "asymmetry": 0.44, "Vzz_axis": "at 82° to its shortest bond (to Rh)", "isotope": "43Ca", "quadrupole_coupling_size_MHz": 2.81, "highest_NQR_line_MHz": 0.591}, "Rh": {"Vzz_1e21_V_per_m2": -4.65, "asymmetry": 0.14}, "Ag": {"Vzz_1e21_V_per_m2": -5.7, "asymmetry": 0.77}}}, "ground_state": {"method": "r²SCAN", "program": "dft", "energy_above_hull_meV_per_atom": 57, "magnetic_order": "none"}, "notes_on_the_results": {"notes": ["At Rh and Ag, a coarser mesh of k-points may change the gradient by up to a quarter, or by 0.04 × 10²¹ V/m² where it is small."]}, "run_times": {"this_property": ["r²SCAN single point with electric field gradients, 2 runs (11 atoms): 23 s (324 k-points) and 44 s (640 k-points) on 16 vCPUs (AMD EPYC)."]}}